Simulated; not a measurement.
{"formula": "Mo2Rh2Pt5", "space_group": "C2/m", "property": "orbital make-up of the electronic states", "method": {"name": "r²SCAN, with Löwdin's projections of the states", "program": "our DFT code", "known_error": "In our tests on 61 crystals, our DFT code and VASP agreed within 0.05 eV on a centre and 1 point on a share nine times in ten, but another choice of orbitals often changes a share by 10 to 60% of itself, and typically moves a centre by 0.1 eV, or by 0.3 for an early metal's d and 0.7 for a metal's p."}, "notes": ["Our DFT code projects the states on free atoms' orbitals, made orthogonal by Löwdin's method, and our own script averages over energy, so counts and shares are approximate.", "A shell's centre is the mean energy of the middle 80% of its filled states, over all its element's atoms, and its marks are the means around their 10% and 90% points. Its count includes its share of the bonds, so a formally empty shell has one too.", "Energies are from the Fermi level, and states are counted down to −12 eV, or −17 for Mo 4d. A shell may have gaps between its marks, so its centre is a mean and needn't be a level. Weight in a distant band can pull a mark far out, and the centre too.", "Densities of states are of both spins, and are converged to about 5%, except beside narrow peaks and in dips. Those at the Fermi level are averaged over about 0.1 eV, so beside a steep edge they take in its tail.", "The rest of the states lies in shells that aren't named, such as most elements' outer s, or in no orbital, as between the atoms. Most metals' empty p shells aren't projected on, so their neighbours' counts and shares take in part of that weight.", "These states are calculated without spin–orbit coupling, which would split Pt 5d."], "structure": {"cell": {"a": 8.741, "b": 3.906, "c": 8.253, "beta": 108.44}, "sites": [["Mo", "4i", 0.0013, 0, 0.666], ["Rh", "4i", 0.3342, 0, 0.7764], ["Pt", "2a", 0, 0, 0], ["Pt", "4i", 0.336, 0, 0.4431], ["Pt", "4i", 0.3398, 0, 0.1164]], "relaxed_in": "r²SCAN", "starting_structure": "a calculated one from the Alexandria database"}, "values": {"filled_shells": {"Mo 4d": {"electrons_per_atom": 5.1, "centre_eV": -3.17, "lower_mark_eV": -6.3, "upper_mark_eV": -0.6}, "Rh 4d": {"electrons_per_atom": 8.2, "centre_eV": -2.78, "lower_mark_eV": -5.8, "upper_mark_eV": -0.7}, "Pt 5d": {"electrons_per_atom": 8.8, "centre_eV": -3.94, "lower_mark_eV": -6.2, "upper_mark_eV": -1.2}}, "states_at_the_fermi_level_per_eV_per_atom": 0.84, "mean_states_per_eV_per_atom_in_ranges_from_the_fermi_level": {"−1.5 to 0 eV": 1.03, "−0.3 to 0 eV": 0.9, "0 to 0.3 eV": 0.76, "0 to 1.5 eV": 0.83}, "shares_at_the_fermi_level_percent": {"Pt 5d": 45, "Rh 4d": 25, "Mo 4d": 22, "the rest": 8}, "states_at_the_fermi_level_per_eV_per_atom_of_its_element": {"Mo 4d": 0.82, "Rh 4d": 0.94, "Pt 5d": 0.68}}, "ground_state": {"method": "r²SCAN", "program": "our DFT code", "energy_above_hull_meV_per_atom": 21, "magnetic_order": "none"}, "notes_on_the_results": {"notes": ["Within 1.5 eV of the Fermi level the density of states, per eV and atom and averaged over about 0.1 eV, is highest (1.28) at −1.45 eV. Within 1.5 eV of the Fermi level it is lowest (0.63) at +0.75 eV."]}, "run_times": {"this_property": ["Our DFT code, r²SCAN single point with density of states (9 atoms, 500 k-points, 3,249-point k-mesh for the density of states): 54 s on 16 vCPUs (AMD EPYC)."]}}